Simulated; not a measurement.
{"formula": "Ni9ZnSi2", "space_group": "P4/mmm", "property": "magnetic moments under pressure", "method": {"name": "r²SCAN, from cells of slightly less and more volume with the shape and atoms relaxed, at 0 K", "program": "dft", "known_error": "In our tests of r²SCAN on three strongly magnetic metals, the net moment's fall with pressure was within 12% of the measured one in two of them, but three times too small in YFe₂, and in 29 crystals whose d ln m/d ln V was 1 or more, another meta-GGA found no magnetic order in half, and typically differed by a factor of two in the rest."}, "notes": ["The remaining notes are on the crystal's structure and ground state.", "r²SCAN can give a metal moments that are too large, or that the real one lacks, and can choose the wrong order."], "structure": {"cell": {"a": 3.489, "c": 10.465}, "sites": [["Ni", "1a", 0, 0, 0], ["Ni", "2e", 0, 0.5, 0.5], ["Ni", "2g", 0, 0, 0.3371], ["Ni", "4i", 0, 0.5, 0.173], ["Zn", "1c", 0.5, 0.5, 0], ["Si", "2h", 0.5, 0.5, 0.3323]], "relaxed_in": "r²SCAN", "starting_structure": "a calculated one, made by putting other elements into a structure from the Materials Project or the Crystallography Open Database and relaxing it with the learned potential PET-OMat"}, "values": {"log_moment_slope_with_log_volume": 1.29, "hydrostatic_bulk_modulus_GPa": 221}, "ground_state": {"method": "r²SCAN", "program": "dft", "energy_above_hull_meV_per_atom": 9, "magnetic_order": "ferromagnetic"}, "notes_on_the_results": {"notes": ["With 2% less and more volume (steps of 0.02 in ln V), and the shape and atoms relaxed, in the same magnetic order, the pressure changes by +4.64 and −4.21 GPa, which is a bulk modulus of 221 GPa. Each 1% of volume changes a by 0.33% and c by 0.34%.", "The integral of the spin density's size, which is 0.28 μB per atom, changes by −2.52% when squeezed and by +2.65% when stretched, so d ln m/d ln V is 1.29. The net moment changes by −0.038 and +0.041 μB per formula unit."]}, "run_times": {"this_property": ["r²SCAN relaxation in a fixed cell, 7 runs (12 atoms, 726 k-points, spin-polarised): from 14 s to 48 s (both of those: 3 steps) on 16 vCPUs, summing to 3.1 min."]}}